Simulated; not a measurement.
{"formula": "YPd4Cu3", "space_group": "P4/mmm", "property": "relaxed structure and formation energy", "method": {"name": "r²SCAN", "program": "dft", "known_error": "On alloys and other crystals with few anions or none in our tests, it missed measured formation enthalpies by 0.05 eV per atom and volumes by 1.5% on average. Its competing phases and elements may have used any of our builds. Put on one zero, their energies agreed within 0.13 meV per atom in nine of ten, but about one magnetic run in fifty ended in another state."}, "notes": ["A learned potential took the relaxation's first steps, and DFT finished it. No distortion of lower symmetry was looked for, except any that an order of spins or orbitals brings, so the crystal may be unstable against one.", "The hull is built from a list of measured and predicted phases of these elements, in the same method. Most of those were relaxed by a learned potential and then loosely by DFT, which in a few left the potential's cell as it was.", "In our tests the cohesive energies of 22 transition metals missed by 0.4 eV per atom on average, and a compound carries its elements' errors in proportion.", "The states at the Fermi level are averaged over about 0.1 eV.", "A label such as Cu1 counts that element's sites, in the structure's order.", "The formation energy is relative to hcp Y (ferromagnetic in r²SCAN, unlike the real metal; the moments lower that metal by about 40 meV per Y atom), fcc Pd (ferromagnetic in r²SCAN, unlike the real metal; the moments lower that metal by about 10 meV per Pd atom) and fcc Cu.", "Our list of phases has no other structure of this formula, so none was compared."], "structure": {"cell": {"a": 4.139, "c": 6.987}, "sites": [["Y", "1a", 0, 0, 0], ["Pd", "4i", 0, 0.5, 0.2747], ["Cu", "1b", 0, 0, 0.5], ["Cu", "1c", 0.5, 0.5, 0], ["Cu", "1d", 0.5, 0.5, 0.5]], "relaxed_in": "r²SCAN", "before_relaxation": {"source": "a calculated one from the Alexandria database", "space_group": "P4/mmm", "cell": {"a": 4.197, "c": 7.033}, "sites": [["Y", "1a", 0, 0, 0], ["Pd", "4i", 0, 0.5, 0.2733], ["Cu", "1b", 0, 0, 0.5], ["Cu", "1c", 0.5, 0.5, 0], ["Cu", "1d", 0.5, 0.5, 0.5]]}}, "values": {"formation_energy_eV_per_atom": -0.406, "energy_above_hull_meV_per_atom": 86, "cohesive_energy_eV_per_atom": 4.43, "band_gap_eV": 0.0, "states_at_fermi_level_per_eV_per_atom": 0.31, "unenhanced_sommerfeld_coefficient_mJ_per_K2_per_mol_of_atoms": 0.74, "density_g_per_cm3": 9.78, "volume_Å3_per_atom": 14.96, "magnetic_order": "none", "dimensions_of_bonding": 3, "is_polar": false, "nearest_neighbours_Å": {"Pd–Cu": 2.6, "Y–Pd": 2.82}, "neighbours": {"Y": "8 Pd at 2.82 Å and 4 Cu at 2.93 Å [cuboctahedron]", "Pd": "6 Cu (4 at 2.60 and 2 at 2.82 Å), 2 Y at 2.82 Å and 4 Pd at 2.93 Å", "Cu1": "8 Pd at 2.60 Å and 4 Cu at 2.93 Å [distorted cuboctahedron]", "Cu2": "8 Pd at 2.82 Å and 4 Y at 2.93 Å [cuboctahedron]", "Cu3": "8 Pd at 2.60 Å and 4 Cu at 2.93 Å [distorted cuboctahedron]"}, "lowest_mixture_of_other_formulas": [{"formula": "YPd3", "space_group": "Pm-3m", "share_of_atoms": 0.5, "formation_energy_eV_per_atom": -0.883, "structure_is_from": "the Materials Project"}, {"formula": "PdCu3", "space_group": "P4/mmm", "share_of_atoms": 0.5, "formation_energy_eV_per_atom": -0.102, "structure_is_from": "the Materials Project"}], "energy_above_that_mixture_meV_per_atom": 86}, "notes_on_the_results": {"notes": ["No lower state came from starting with parallel spins."]}, "run_times": {"relaxation_and_ground_state": ["The learned potential PET-MAD, first guess at the structure, which DFT may not use (8 atoms): 13 s on 4 vCPUs (AMD EPYC).", "r²SCAN single point, 5 runs (8 atoms): from 9 s (294 k-points, light settings) to 22 s (720 k-points) on 4 vCPUs (Intel Xeon), summing to 78 s.", "r²SCAN relaxation (8 atoms, 300 k-points, 6 steps): 22 s on 4 vCPUs (Intel Xeon).", "r²SCAN single point with band energies (8 atoms, 384 k-points, bands at 186 k-points): 34 s on 4 vCPUs (Intel Xeon).", "Together these used 9.8 vCPU-minutes."]}}